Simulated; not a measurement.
{"formula": "MgO", "space_group": "P3m1", "property": "spontaneous polarisation and its reversal", "method": {"name": "r²SCAN, by the Berry phase along a path from a relaxed non-polar structure, at 0 K", "program": "The DFT code, with our own scripts for that structure, the path, the branch and the barrier", "known_error": "In our tests on 22 ferroelectric phases, the polarisation at 0 K was typically 28% from the one measured at finite temperature and usually too high, by half or more in all five with barriers under 5 meV per atom. At worst it was 6.6 times the measured one in SrBi₂Ta₂O₉ and 3.5 times in Sn₂P₂S₆, or 1.9 and 2.3 times other published values, which we took up only after seeing those misses. No measurement tests the barrier or the field."}, "notes": ["The polarisation is the change from the reference, a non-polar structure halfway to the reversed crystal, on the one branch that the Berry phase follows over 7 points of a path from there to the crystal, which are interpolated and not relaxed. It is the charge that this route carries, and one that moves other atoms, or turns whole molecules, can give another size or the opposite sign.", "The reference was relaxed with its symmetry held, and is given with its own axes, origin and order of sites.", "The ideal field comes from the path's steepest slope of the energy against the polarisation, with the whole crystal turning over at once. Real crystals switch at far lower fields, by moving the walls between domains, if they don't break down first.", "References were sought only in the crystal's primitive cell. An antipolar order that needs a larger cell wasn't tried, and could lie far lower, even below the crystal.", "The remaining notes are on the crystal's structure and ground state.", "The gap in r²SCAN is typically 20 to 30% too narrow, by our tests."], "caution": "Some of these results are doubtful; see the notes after them.", "values": {"spontaneous_polarisation_μC_per_cm2": 81.2, "switching_barrier_upper_bound_meV_per_atom": 213, "polar_well_depth_upper_bound_meV_per_atom": -129, "ideal_switching_field_upper_bound_MV_per_cm": 78.4, "its_components_along_the_axes_μC_per_cm2": {"c": -81.2}, "quanta_between_branches_μC_per_cm2": {"c": 174}, "shifts_along_the_polarisation_Å": {"Mg1": 0.58, "Mg2": 0.61, "Mg3": 0.6, "Mg4": 0.59, "Mg5": 0.62, "Mg6": 0.6, "O1": 0.0, "O2": 0.01, "O3": -0.01, "O4": -0.02, "O5": 0.01, "O6": 0.0}, "reference_band_gap_eV": 5.68, "reference_energy_above_the_crystal_meV_per_atom": -129, "reference_structure": {"space_group": "Fm-3m", "cell": {"a": 4.204}, "sites": [["Mg", "4a", 0, 0, 0], ["O", "4b", 0.5, 0.5, 0.5]]}}, "structure": {"cell": {"a": 3.256, "c": 15.486}, "sites": [["Mg", "1a", 0, 0, 0], ["Mg", "1a", 0, 0, 0.3318], ["Mg", "1a", 0, 0, 0.6656], ["Mg", "1b", "1/3", "2/3", 0.1662], ["Mg", "1b", "1/3", "2/3", 0.4974], ["Mg", "1c", "2/3", "1/3", 0.8318], ["O", "1a", 0, 0, 0.2043], ["O", "1a", 0, 0, 0.5368], ["O", "1a", 0, 0, 0.8712], ["O", "1b", "1/3", "2/3", 0.0387], ["O", "1b", "1/3", "2/3", 0.3699], ["O", "1c", "2/3", "1/3", 0.7043]], "relaxed_in": "r²SCAN", "starting_structure": "a calculated one from the Alexandria database"}, "ground_state": {"method": "r²SCAN", "program": "dft", "energy_above_hull_meV_per_atom": 129, "magnetic_order": "none"}, "notes_on_the_results": {"notes": ["The shifts of the crystal's sites run from the reference to the crystal, and are measured from the mean of the O atoms. The largest shift in any direction is 1.25 Å, of Mg.", "Barrier to reversal: at most 213 meV per atom, which is the rise out of the reference, since that lies lower. The crystal needs only 84.1 meV per atom, or less, to fall into it, over a hump at 30% of the way. The points between the two are interpolated and not relaxed, and another route could be easier.", "The path has a gap at every point that was calculated.", "Another reference, in space group C2/c, lies 139 meV per atom above the crystal. Its unrelaxed path's barrier is 227 meV per atom. It gives the same polarisation.", "Another reference, in space group P6_3/mmc, lies 66.8 meV per atom below the crystal, so the crystal is at best metastable. Its unrelaxed path's barrier is 282 meV per atom from the crystal's side and 349 from that lower structure's. It gives the same polarisation.", "The reference lies below the crystal, so the crystal is at best metastable.", "The remaining notes are on the crystal's structure and ground state.", "The crystal lies 129 meV per atom above another structure of this formula, a measured one (COD 9006768) in space group Fm-3m."]}, "run_times": {"this_property": ["r²SCAN relaxation, 4 runs (12 atoms): from 9 s (64 k-points, 4 steps) to 27 s (64 k-points, 9 steps) on 4 vCPUs, summing to 72 s.", "r²SCAN relaxation, 3 runs (12 atoms): from 8 s (330 k-points, 2 steps) to 16 s (70 k-points, 9 steps) on 16 vCPUs, summing to 35 s.", "r²SCAN single point, 4 runs: from 5 s (12 atoms, 324 k-points) to 13 s (12 atoms, 363 k-points) on 4 vCPUs, summing to 29 s.", "r²SCAN single point with band energies, 5 runs: from 3 s (2 atoms, 8×8×8 k-mesh, bands at 2 k-points) to 13 s (12 atoms, 72 k-points, bands at 7 k-points) on 4 vCPUs, summing to 32 s.", "r²SCAN single point with band energies (12 atoms, 72 k-points, bands at 246 k-points): 8 s on 16 vCPUs (AMD EPYC).", "r²SCAN single point with Berry-phase polarisation, 20 runs (12 atoms): from 8 s (162 k-points) to 29 s (128 k-points) on 4 vCPUs, summing to 5.5 min.", "Together these used 42 vCPU-minutes."]}}